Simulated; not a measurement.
{"formula": "MgAl2Se4", "space_group": "R-3m", "property": "point defect", "of": {"defect": "Mg on Al's site"}, "method": {"name": "r²SCAN+rVV10 supercell at one k-point, searched from several starting structures in PBEsol, corrected for its size, and set against HSE06's band edges", "program": "VASP 6.6.1, with our DFT code for the band edges and the permittivity, and pydefect 0.10.1 for the correction", "known_error": "This sort of defect wasn't checked systematically, but donors' levels deeper than 0.1 eV were 0.4 eV from measured ones on average, and anion vacancies' 0.6 eV, and localised holes were up to 0.8 eV too deep; formation energies were 0.5 eV off for Schottky and Frenkel pairs, nearly all in halides, and a like calculation of neutral oxygen vacancies was 0.8 eV off."}, "notes": ["Charges from +1 to −1 were calculated, in a supercell of 49 atoms whose images lie 10.3 Å apart. There, at one mean-value k-point, away from Γ, VASP relaxed nine defect structures with PBEsol, and then, with r²SCAN+rVV10, the best at each charge that the defect held. A relaxation stops, often at its first step in the second functional, once it is predicted to gain under 4 meV more in the first or 8 meV in the second, and that gain is counted. One that runs out of steps may have up to 50 meV left. The size correction (after Kumagai and Oba) uses a static permittivity of 6.4 to 9.0 by axis.", "Only the nearest neighbours are listed, so longer bonds may be left out.", "The remaining notes are on the crystal's structure and ground state.", "The gap in r²SCAN+rVV10 is typically 20 to 30% too narrow, by our tests."], "caution": "Some of these results are doubtful; see the notes after them.", "structure": {"cell": {"a": 3.875, "c": 38.693}, "sites": [["Mg", "3a", 0, 0, 0], ["Al", "6c", 0, 0, 0.2372], ["Se", "6c", 0, 0, 0.1234], ["Se", "6c", 0, 0, 0.2962]], "relaxed_in": "r²SCAN+rVV10", "starting_structure": "a calculated one from the Materials Project"}, "values": {"host_band_gap_eV": 2.08, "stable_charges": [0, -1], "further_charges_may_be_stable": true, "transition_levels": [{"charges": "0/-1", "above_valence_band_eV": 0.59, "below_conduction_band_eV": 1.49, "kind": "hole localised at the defect"}], "formation_energy_with_fermi_level_at_valence_band_top_eV": {"0": 0.25, "-1": 0.84}, "formation_energy_with_fermi_level_in_mid_gap_eV": -0.2, "growth_for_these_energies": {"favours_the_defect": "most", "chemical_potentials_from_elements_at_0_K_eV": {"Mg": -2.88, "Al": -2.39}, "in_equilibrium_with": ["solid Al₂Se₃ (structure by analogy)", "solid MgSe from the Materials Project", "solid MgSe₂ from the Materials Project"]}, "opposite_growth": {"chemical_potentials_from_elements_at_0_K_eV": {"Mg": -1.29, "Al": 0.0}, "in_equilibrium_with": ["elemental Al", "solid Al₂Se₃ (structure by analogy)", "solid MgSe from the Materials Project"], "adds_to_formation_energy_eV": 0.8}, "unpaired_electrons": {"0": 1, "-1": 0}}, "ground_state": {"method": "r²SCAN+rVV10", "program": "our DFT code", "energy_above_hull_meV_per_atom": 23, "magnetic_order": "none"}, "notes_on_the_results": {"notes": ["Aligned by the mean electrostatic potential, HSE06's valence-band top lies 0.32 eV below r²SCAN+rVV10's, and its conduction-band bottom 0.03 eV above r²SCAN+rVV10's, whose gap is 1.73 eV with the supercell's settings. Unless it is said below, a deep level stays put while those edges move, so its depth changes by that edge's shift.", "At the level (0/−1) the hole is localised on a single Se (one with 4 Mg neighbours). Its energy is taken from the orbital that it empties, in the distorted cell with that orbital filled, since r²SCAN would spread it out, and moves with the valence-band top from r²SCAN to HSE06. In our tests holes that spread this far over their neighbours came out 0.2 to 0.3 eV too deep in a cell of the usual size. It isn't known whether the defect can turn positive, since no starting structure put a second hole into the first one's distortion.", "At a charge of −1, it has 4 Se at 2.43 to 2.61 Å, where Al had 4 Se at 2.29 to 2.47 Å. At a charge of 0 the defect has the localised hole. 40% of its orbital is on one Se, with 39% in all on four more Se nearby. The first Se's 4 bonds to Mg, of 2.43 to 2.58 Å, lengthen by between 0.05 and 0.17 Å.", "These energies put the crystal 3 meV per atom above its competing phases of other formulas, which is within the functional's error, so it is taken as level with them, which narrows the chemical potentials' range or fixes them.", "The following capture's numbers are only for information, and aren't settled, since the carrier is loosely trapped, and in GaN such a one's emission came out 0.8 eV too low. At a charge of 0 the defect can capture an electron from the conduction-band bottom, which frees 1.49 eV. The atoms then move, by 2.2 amu^½ Å in mass-weighted distance, and give 0.40 eV to phonons, so the emission peaks at 1.09 eV. Of that relaxation, 0.17 eV is the correction for the cell's size, mostly for the ions' polarisation beyond it. The motion and its forces are only those within the cell. By the forces that set off that motion, the phonons' mean energy is 34 meV, and so the Huang–Rhys factor is 12. That makes the band 0.28 eV wide at half its height in the cold, and 0.36 eV at 300 K. The two states' parabolas cross 0.74 eV up, which is the classical barrier to capture without light. Any error in HSE06's gap passes into these energies.", "With the Fermi level less than 1.24 eV below the conduction-band bottom its energy is below zero, so it would form until it had pushed the Fermi level back.", "The remaining notes are on the crystal's structure and ground state.", "The crystal lies 23 meV per atom above another structure of this formula, one built by analogy with a form of ZnAl₂Se₄, in space group I-4."]}, "run_times": {"this_property": ["Our DFT code, r²SCAN single point, 2 runs (7 atoms): 10 s (256 k-points) and 11 s (64 k-points) on 4 vCPUs.", "Our DFT code, r²SCAN single point with band energies, 3 runs (7 atoms): from 6 s (128 k-points, bands at 4 k-points) to 9 s (64 k-points, bands at 59 k-points) on 4 vCPUs, summing to 23 s.", "Our DFT code, HSE06 single point with band energies (7 atoms, 64 k-points, bands at 2 k-points): 21 s on 16 vCPUs (AMD EPYC).", "Our DFT code, r²SCAN DFPT Γ-point phonons, permittivity and Born charges with their ground state (7 atoms, 98 k-points, 392-point k-mesh for the density and further k-points of its own for the field's response): 3.4 min on 4 vCPUs (Intel Xeon Platinum 8259CL).", "pydefect, finite-size charge corrections, 14 runs: 2 to 3 s each on 4 vCPUs (Intel Xeon), summing to 32 s.", "Its runs, timed or not, include those on the perfect crystal, and any on an element, but not those behind its hull of competing phases."]}}